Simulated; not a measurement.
{"formula": "CePtGe2", "space_group": "Immm", "property": "Bader charges", "method": {"name": "r²SCAN, with Bader's analysis of the density", "program": "our DFT code", "known_error": "In our tests on over 100 crystals, our DFT code's and VASP's mean charges of an element differed by 0.01 e in the median, and by about 0.3 e at most, in perchlorates, where our DFT code's match a calculation with all the electrons."}, "notes": ["Sites are numbered by element in the order of the structure's list, and are given only where an element's atoms differ by 0.05 e or more.", "A Bader charge is not an oxidation state: in a salt it's usually smaller, and in an alloy it also counts how the atoms share the space.", "Our own script averages the atoms' charges, and gives any maximum of the density on a bond between two like atoms of a non-metal or metalloid to those atoms.", "Electrons between the atoms, as in an electride, count as an atom's unless the density has a maximum there.", "The values leave out spin–orbit coupling.", "The remaining notes are on the crystal's structure and ground state.", "r²SCAN leaves the 4f electron of trivalent Ce at the Fermi level, which can make an insulator a metal. A partly filled 4f shell has several states in r²SCAN, and a calculation can end in one that is up to 0.1 eV per atom above the lowest.", "r²SCAN can give a metal moments that are too large, or that the real one lacks, and can choose the wrong order."], "caution": "The crystal's structure or ground state is in some doubt; see the notes after the results.", "values": {"mean_charges_e": {"Ce": 1.55, "Pt": -1.23, "Ge": -0.16}, "charges_of_unlike_sites_e": {"Ce1": 1.59, "Ce2": 1.5, "Ge1": -0.15, "Ge2": -0.57, "Ge3": 0.04}, "mean_basin_volumes_Å3": {"Ce": 20.5, "Pt": 22.8, "Ge": 19.0}}, "structure": {"cell": {"a": 4.454, "b": 8.802, "c": 16.583}, "sites": [["Ce", "4g", 0, 0.2445, 0], ["Ce", "4i", 0, 0, 0.2037], ["Pt", "8l", 0, 0.2468, 0.3503], ["Ge", "4i", 0, 0, 0.4265], ["Ge", "4j", 0.5, 0, 0.0742], ["Ge", "8l", 0, 0.3491, 0.198]], "relaxed_in": "r²SCAN", "starting_structure": "a calculated one from the Materials Project"}, "ground_state": {"method": "r²SCAN", "program": "our DFT code", "energy_above_hull_meV_per_atom": 0, "magnetic_order": "antiferromagnetic", "kind_of_order_is_decided_in_this_method": false}, "notes_on_the_results": {"notes": ["The remaining notes are on the crystal's structure and ground state.", "The magnetic order is undecided, since the lowest states are too close to rank with confidence."]}, "run_times": {"this_property": ["Our DFT code, r²SCAN single point with Bader charges, with its SCF unconverged (32 atoms, 150 k-points, spin-polarised): 22 min on 16 vCPUs (AMD EPYC).", "Our DFT code, r²SCAN single point with Bader charges (32 atoms, 150 k-points, spin-polarised): 2.6 h on 32 vCPUs (Intel Xeon).", "Together these used 90 vCPU-hours."]}}